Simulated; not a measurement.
{"material": "amorphous SiO₂/largely crystalline HfO₂ with an oxide layer of 75% Zr and 25% Al", "family": "dipole layers between amorphous silica and largely crystalline hafnia", "design": {"dopant": "Zr", "codopant": "Al", "share": 25}, "added_cations_1e14_per_cm2": {"Al": 1.81, "Zr": 5.44}, "method": "Learned potentials made this structure. NEP89 quenched the two films, and PET-MAD relaxed them, and then, with every mass set to 25 u, melted the middle of the stack at 5000 K, held it at 3200 K for 4.5 ps, cooled it to 1400 K in 9 ps and then to 100 K, and relaxed it. r²SCAN at 500 eV (PAW, Γ point, dipole correction) then relaxed it for up to 12 steps, towards 0.12 eV/Å. Atoms tagged 0 stayed where the potentials put them, and those tagged 2 moved as one body. The undoped stacks' and crystalline oxides' values were calculated beforehand in the DFT code, with the same PAW files. A threshold shift is the vacuum step of a blank, which is the same stack with a layer of HfO₂, less this stack's.", "check_against_measurements": "This method missed its check: for six elements, differences between mean shifts were 0.32 V off, where 0.25 was allowed and predicting no change gives 0.44. That supports a large change's direction, and not its size. The other quantities are unchecked. Measured with Al alone, in other stacks: +40 mV for each 10¹⁴/cm² (Suarez-Segovia et al., IEEE Electron Device Letters), and +0.12 V for 0.56 nm of its oxide (Zheng et al., IEEE Transactions on Electron Devices, 2022). No measured shift was compared for Zr.", "limits": "There is no silicon channel, gate metal or fixed charge, and the layer was put at the interface by hand. The potentials have no explicit long-range electrostatics. PET-MAD's energies favour large dipoles more than r²SCAN's do, so it probably exaggerates differences between layers. The slab's free faces can set its gap. The melt's height is fixed by an assumed volume for each oxide, which the added thickness mostly repeats.", "note": "This is one small glass. Its step scatters from glass to glass by 0.6 to 1.2 V, depending on the layer, so only the mean of many is a prediction. A state's shares are as the DFT code divides it among the atoms, and another division would give other shares.", "zero_of_the_shifts": "The blank only adds HfO₂ to HfO₂, which should shift nothing, yet its vacuum step lies 0.26 ± 0.05 V from that of the stack with no layer, for an unknown cause. So the zero of these shifts is unsure by about that much, and those from the blank were mostly more negative than the measured ones. This layer's mean shift is negative from the blank and positive from the stack with no layer, so the calculation doesn't show which way it moves a threshold.", "threshold_shift_of_all_cells_V": {"mean": -0.049, "standard_error": 0.066, "cells": 128, "mean_from_the_stack_with_no_layer": 0.216}, "r2SCAN": {"vacuum_step_hafnia_less_silica_eV": -1.74, "slab_gap_eV": 4.202, "highest_filled_state_shares": {"Si": 0.03, "O": 0.95, "Hf": 0.01, "Zr": 0.01, "Al": 0.0}, "lowest_empty_state_shares": {"Si": 0.0, "O": 0.39, "Hf": 0.47, "Zr": 0.14, "Al": 0.0}, "threshold_shift_V": -0.126, "largest_force_left_eV_per_angstrom": 0.112, "dopants": {"Al": {"effective_coordination_number": 4.43, "oxygen_bond_angstrom": 1.806, "share_of_its_oxygens_on_Si": 0.43, "share_of_its_oxygens_on_Hf": 0.14}, "Zr": {"effective_coordination_number": 4.71, "oxygen_bond_angstrom": 2.043, "share_of_its_oxygens_on_Si": 0.54, "share_of_its_oxygens_on_Hf": 0.31}}, "Si_O_Si_bridges": 41, "oxygens_on_one_Si": 15, "O_O_bonds": 0}, "structure_from_the_learned_potentials": {"cell_angstrom": [10.5, 10.5, 29.0], "elements": "Si O O O O Si O Si O O O O O O O O Si O O O O Si Si O Si Si Si Si O O O O O O O O O Si O O O Si Si O O O Si O Si Si Si Si O O Si O O O O O O O Si Si O O Si Si O Si O O O O O O O Hf O O O O O O Hf Hf Hf Hf Hf Hf Hf O O Hf Hf Hf Hf Hf Hf Hf Hf Hf Hf O O O O O Hf O O O Hf O O Hf O O O O O O O O O O O O O Hf O O Hf O O O O O Hf O O O O O Zr O O O O O Zr O Zr O O O O O Zr O Al O O Zr O Zr Al", "tags": "00000110011001011111111110001000100000011011111001110100100101001111111022111212111212111222212111111221221221112122111222122212221122221112211211111111111111111111111", "positions_angstrom": [[9.438, 1.567, 7.309], [3.667, 6.087, 7.469], [10.252, 8.343, 5.689], [7.912, 2.169, 7.462], [0.241, 3.894, 8.59], [0.803, 8.14, 11.75], [7.207, 9.298, 12.731], [0.986, 3.529, 7.217], [6.335, 0.138, 7.224], [7.14, 4.993, 13.064], [6.193, 10.213, 10.475], [3.45, 8.221, 8.992], [4.907, 9.695, 5.332], [1.965, 2.602, 10.104], [9.073, 8.654, 8.188], [2.092, 3.563, 15.106], [10.094, 7.035, 14.238], [8.018, 1.56, 10.557], [1.561, 3.619, 12.521], [4.478, 9.703, 13.336], [2.274, 7.817, 11.25], [6.724, 8.876, 11.207], [9.146, 2.414, 11.32], [0.962, 5.184, 10.548], [10.118, 4.887, 9.678], [6.342, 1.71, 7.579], [2.511, 9.424, 8.402], [1.383, 8.343, 5.892], [0.785, 9.542, 12.604], [2.467, 2.821, 7.339], [5.47, 8.047, 7.272], [5.261, 2.635, 6.763], [8.493, 7.123, 14.042], [9.355, 0.16, 6.529], [1.267, 4.969, 6.543], [10.402, 2.577, 6.453], [9.43, 6.233, 8.929], [3.481, 10.419, 5.744], [10.253, 1.352, 8.703], [1.812, 10.458, 9.503], [5.124, 6.551, 9.598], [2.72, 5.62, 6.222], [3.736, 0.402, 14.144], [9.192, 3.916, 10.617], [5.874, 1.897, 9.135], [5.47, 8.002, 11.84], [2.028, 3.998, 11.004], [7.583, 8.795, 5.943], [6.082, 9.27, 6.408], [6.418, 1.341, 10.558], [5.859, 8.766, 13.552], [9.135, 7.755, 9.504], [2.229, 6.995, 5.458], [0.528, 1.748, 14.141], [9.071, 9.065, 6.6], [2.196, 9.582, 5.173], [0.426, 0.845, 18.082], [1.453, 8.596, 7.498], [3.56, 4.339, 5.556], [7.75, 7.991, 10.337], [3.37, 10.364, 7.384], [10.322, 8.248, 10.469], [4.518, 7.212, 8.281], [3.714, 2.834, 6.242], [0.005, 1.496, 11.189], [10.455, 5.703, 15.044], [1.83, 2.678, 13.775], [7.253, 6.122, 14.222], [2.976, 1.572, 13.34], [0.936, 1.33, 9.844], [5.828, 2.086, 11.883], [3.457, 1.497, 5.313], [0.33, 9.781, 21.8], [3.834, 2.007, 22.008], [0.446, 8.474, 18.253], [9.614, 3.283, 15.911], [5.535, 0.724, 19.995], [7.333, 0.534, 23.389], [0.489, 3.388, 18.122], [7.329, 9.78, 21.802], [3.548, 8.731, 18.128], [5.622, 3.86, 20.062], [2.049, 3.28, 20.202], [5.581, 6.941, 23.82], [5.586, 7.534, 18.188], [3.832, 0.533, 23.387], [9.276, 2.031, 18.447], [7.126, 10.239, 19.647], [2.126, 7.222, 18.385], [2.081, 8.372, 22.285], [9.082, 3.125, 22.304], [9.08, 4.499, 23.774], [2.083, 1.684, 23.824], [9.215, 7.305, 18.527], [5.582, 8.371, 22.284], [0.369, 9.944, 19.686], [2.151, 2.003, 18.496], [7.464, 4.628, 19.665], [4.433, 9.842, 16.528], [3.739, 4.543, 19.646], [3.834, 10.057, 19.713], [7.331, 5.791, 23.399], [3.831, 5.792, 23.398], [5.648, 8.588, 20.046], [9.081, 6.94, 23.82], [5.58, 9.746, 23.751], [8.244, 8.265, 17.082], [2.079, 4.499, 23.773], [5.583, 3.123, 22.305], [3.273, 3.586, 17.996], [6.046, 9.601, 17.752], [2.441, 6.117, 16.53], [0.331, 5.79, 23.397], [4.774, 7.616, 16.327], [3.83, 4.531, 21.819], [0.332, 0.534, 23.388], [9.076, 0.661, 19.926], [9.212, 0.366, 15.087], [2.115, 0.638, 20.015], [0.33, 4.532, 21.818], [5.581, 4.499, 23.773], [7.332, 4.533, 21.818], [2.098, 8.59, 20.17], [0.332, 2.009, 22.009], [9.084, 9.744, 23.752], [2.08, 6.94, 23.818], [4.896, 4.282, 14.489], [3.832, 7.255, 22.003], [0.33, 7.254, 22.001], [9.082, 8.37, 22.285], [9.172, 5.829, 19.986], [9.125, 3.301, 20.12], [2.083, 3.123, 22.304], [9.082, 1.683, 23.826], [7.331, 7.254, 22.002], [7.334, 2.009, 22.01], [3.461, 6.555, 13.359], [3.612, 0.697, 17.894], [0.346, 4.699, 19.731], [5.584, 1.684, 23.827], [2.083, 9.746, 23.753], [2.005, 5.837, 19.845], [9.021, 8.623, 20.035], [3.827, 9.78, 21.8], [0.939, 4.653, 16.338], [0.034, 8.355, 15.076], [2.611, 10.063, 15.1], [4.668, 0.981, 15.31], [6.216, 9.443, 15.092], [7.143, 6.342, 18.616], [3.873, 6.703, 11.276], [7.861, 0.758, 17.749], [0.636, 10.113, 14.433], [0.235, 5.963, 17.978], [5.948, 7.135, 14.124], [3.444, 4.741, 11.035], [7.385, 2.573, 15.052], [7.323, 5.39, 15.673], [6.269, 3.265, 13.482], [7.842, 3.597, 17.933], [7.928, 3.843, 16.188], [8.714, 2.551, 12.88], [4.196, 6.287, 18.791], [7.78, 9.931, 16.213], [0.249, 7.007, 12.769], [4.07, 6.025, 15.043], [9.228, 2.129, 14.54]]}, "structure_after_r2SCAN": {"cell_angstrom": [10.5, 10.5, 29.0], "elements": "Si O O O O Si O Si O O O O O O O O Si O O O O Si Si O Si Si Si Si O O O O O O O O O Si O O O Si Si O O O Si O Si Si Si Si O O Si O O O O O O O Si Si O O Si Si O Si O O O O O O O Hf O O O O O O Hf Hf Hf Hf Hf Hf Hf O O Hf Hf Hf Hf Hf Hf Hf Hf Hf Hf O O O O O Hf O O O Hf O O Hf O O O O O O O O O O O O O Hf O O Hf O O O O O Hf O O O O O Zr O O O O O Zr O Zr O O O O O Zr O Al O O Zr O Zr Al", "tags": "00000110011001011111111110001000100000011011111001110100100101001111111022111212111212111222212111111221221221112122111222122212221122221112211211111111111111111111111", "positions_angstrom": [[9.438, 1.567, 7.309], [3.667, 6.087, 7.469], [10.252, 8.343, 5.689], [7.912, 2.169, 7.462], [0.241, 3.894, 8.59], [0.783, 8.068, 11.766], [7.28, 9.131, 12.652], [0.986, 3.529, 7.217], [6.335, 0.138, 7.224], [7.422, 4.756, 13.11], [6.154, 10.095, 10.43], [3.45, 8.221, 8.992], [4.907, 9.695, 5.332], [1.971, 2.553, 10.027], [9.073, 8.654, 8.188], [2.311, 3.283, 15.039], [10.136, 6.979, 14.358], [8.041, 1.378, 10.473], [1.807, 3.445, 12.481], [4.545, 9.304, 13.611], [2.218, 7.668, 11.226], [6.71, 8.764, 11.147], [9.132, 2.296, 11.219], [0.845, 5.051, 10.665], [10.061, 4.84, 9.681], [6.342, 1.71, 7.579], [2.511, 9.424, 8.402], [1.383, 8.343, 5.892], [0.852, 9.472, 12.598], [2.467, 2.821, 7.339], [5.47, 8.047, 7.272], [5.261, 2.635, 6.763], [8.527, 6.959, 14.253], [9.355, 0.16, 6.529], [1.267, 4.969, 6.543], [10.402, 2.577, 6.453], [9.43, 6.233, 8.929], [3.481, 10.419, 5.744], [10.253, 1.352, 8.703], [1.805, 10.414, 9.512], [5.147, 6.548, 9.583], [2.72, 5.62, 6.222], [3.831, 0.13, 14.257], [9.097, 3.8, 10.525], [5.863, 1.848, 9.133], [5.485, 7.901, 11.832], [2.029, 3.924, 10.944], [7.583, 8.795, 5.943], [6.082, 9.27, 6.408], [6.433, 1.208, 10.502], [6.008, 8.483, 13.52], [9.122, 7.735, 9.489], [2.229, 6.995, 5.458], [0.639, 1.604, 14.003], [9.071, 9.065, 6.6], [2.196, 9.582, 5.173], [0.84, 0.302, 17.982], [1.453, 8.596, 7.498], [3.56, 4.339, 5.556], [7.702, 7.887, 10.252], [3.37, 10.364, 7.384], [10.255, 8.204, 10.53], [4.518, 7.212, 8.281], [3.714, 2.834, 6.242], [0.03, 1.448, 11.162], [10.696, 5.735, 15.162], [2.019, 2.446, 13.692], [7.358, 5.855, 14.277], [3.122, 1.268, 13.346], [0.947, 1.288, 9.816], [5.887, 1.919, 11.852], [3.457, 1.497, 5.313], [0.768, 9.196, 21.711], [4.273, 1.422, 21.919], [0.819, 7.911, 18.201], [9.798, 3.241, 15.658], [6.014, 0.149, 19.945], [7.771, -0.051, 23.3], [0.867, 2.849, 17.944], [7.767, 9.195, 21.713], [3.954, 8.248, 18.054], [6.04, 3.283, 19.998], [2.459, 2.732, 20.095], [6.019, 6.356, 23.731], [6.082, 7.022, 18.029], [4.271, -0.052, 23.299], [9.678, 1.451, 18.353], [7.568, 9.64, 19.539], [2.573, 6.727, 18.327], [2.519, 7.787, 22.196], [9.52, 2.54, 22.215], [9.518, 3.914, 23.685], [2.521, 1.099, 23.735], [9.574, 6.73, 18.554], [6.02, 7.786, 22.195], [0.807, 9.402, 19.599], [2.573, 1.493, 18.394], [7.878, 4.034, 19.613], [4.848, 9.413, 16.469], [4.187, 4.035, 19.533], [4.278, 9.538, 19.637], [7.769, 5.206, 23.31], [4.269, 5.206, 23.31], [6.104, 8.012, 19.913], [9.519, 6.355, 23.731], [6.018, 9.16, 23.662], [8.388, 7.682, 17.252], [2.517, 3.914, 23.684], [6.021, 2.538, 22.216], [3.756, 3.036, 17.931], [6.409, 9.146, 17.658], [2.719, 5.731, 16.456], [0.769, 5.205, 23.309], [5.107, 7.205, 16.229], [4.268, 3.946, 21.73], [0.77, -0.051, 23.299], [9.508, 0.1, 19.838], [9.356, 0.272, 15.038], [2.528, 0.094, 19.916], [0.768, 3.947, 21.729], [6.019, 3.914, 23.684], [7.77, 3.948, 21.729], [2.528, 8.04, 20.09], [0.77, 1.424, 21.92], [9.522, 9.159, 23.664], [2.518, 6.355, 23.729], [5.059, 4.025, 14.363], [4.27, 6.67, 21.914], [0.769, 6.669, 21.912], [9.52, 7.785, 22.196], [9.592, 5.252, 19.978], [9.568, 2.718, 20.024], [2.522, 2.538, 22.216], [9.521, 1.098, 23.737], [7.769, 6.669, 21.913], [7.772, 1.424, 21.921], [3.546, 6.329, 13.288], [4.068, 0.216, 17.884], [0.772, 4.122, 19.638], [6.022, 1.099, 23.738], [2.521, 9.161, 23.664], [2.433, 5.28, 19.726], [9.443, 8.073, 20.01], [4.265, 9.194, 21.711], [1.078, 4.336, 16.226], [-0.196, 8.398, 15.191], [2.633, 9.915, 15.177], [4.867, 0.659, 15.34], [6.563, 9.095, 15.045], [7.533, 5.728, 18.628], [3.866, 6.62, 11.24], [8.354, 0.112, 17.625], [0.743, 10.048, 14.42], [0.572, 5.409, 17.958], [6.064, 6.831, 13.982], [3.408, 4.715, 10.832], [7.548, 2.357, 15.025], [7.37, 5.122, 15.742], [6.474, 3.025, 13.434], [8.239, 3.045, 17.848], [8.102, 3.577, 16.175], [8.721, 2.378, 12.791], [4.653, 5.762, 18.633], [8.258, 9.313, 16.072], [0.24, 7.01, 12.875], [4.231, 5.738, 14.947], [9.328, 1.976, 14.422]]}, "run_times": ["melt and quench of 2 cells with the learned potential PET-MAD, 64 runs (167 atoms): 2,811 to 7,148 s each on 4 vCPUs (AMD EPYC, Intel Xeon).", "r²SCAN relaxation, 128 runs (167 atoms): 130 to 963 s each on 16 vCPUs (AMD EPYC, Intel Xeon).", "HSE06 single point, 4 runs (167 atoms): 444 to 1,041 s each on 16 vCPUs (AMD EPYC, Intel Xeon)."]}